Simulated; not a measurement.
{"formula": "LaCo2Al9", "space_group": "I4_1/amd", "property": "plasma frequency and Fermi velocity", "method": {"name": "r²SCAN", "program": "The DFT code and BoltzTraP2 26.3.1", "known_error": "In our tests on 28 metals, its plasma frequencies missed the measured ones by 13% in the median and were mostly too high, most of all in the magnets Fe and FeSn, at 1.7 and 2.6 times the measured."}, "notes": ["BoltzTraP2 interpolated the bands from 7469 irreducible k-points. The sums over the Fermi surface are at 300 K, without spin–orbit coupling. The plasma frequency is Drude's, unscreened. All electrons are taken to have one mean free path λ, which isn't calculated. Correlations that make electrons heavier are left out.", "The remaining notes are on the crystal's structure and ground state.", "r²SCAN puts the magnetic metals Cr, Fe and Co too low in energy beside many of their compounds, so one that has been made can seem unstable, most of all where that element is among its competing phases."], "structure": {"origin_choice": 2, "cell": {"a": 10.519, "c": 6.892}, "sites": [["La", "4a", 0, 0.75, 0.125], ["Co", "8d", 0, 0, 0.5], ["Al", "4b", 0, 0.25, 0.375], ["Al", "32i", 0.1231, 0.0511, 0.1943]], "relaxed_in": "r²SCAN", "starting_structure": "a calculated one from the Alexandria database"}, "values": {"plasma_frequency_eV": 2.28, "rms_fermi_velocity_1e5_m_per_s": 2.52, "resistivity_times_mean_free_path_1e-16_ohm_m2": 26.9, "lowest_plasma_frequency_eV": 1.67, "highest_plasma_frequency_eV": 3.15, "resistivity_times_mean_free_path_along_best_axis_1e-16_ohm_m2": 15.2, "resistivity_times_mean_free_path_along_worst_axis_1e-16_ohm_m2": 43.7}, "ground_state": {"method": "r²SCAN", "program": "dft", "energy_above_hull_meV_per_atom": 31, "magnetic_order": "none"}, "notes_on_the_results": {"notes": ["The plasma frequency is 1.67 eV in the ab plane and 3.15 along c, with a root mean square of 2.28. On their own k-mesh, these sums have 0.50 states per eV and atom at the Fermi level.", "The resistivity times λ is 43.7 × 10⁻¹⁶ Ω m² in the ab plane and 15.2 along c, with a harmonic mean of 26.9.", "The remaining notes are on the crystal's structure and ground state.", "The crystal lies 31 meV per atom above another structure of this formula, one from Alexandria in space group P6/mmm."]}, "run_times": {"this_property": ["r²SCAN single point with band energies, 21 runs (24 atoms, 160 k-points): from 9 s (bands at 36 k-points) to 83 s (bands at 1,067 k-points) on 16 vCPUs, summing to 15 min.", "BoltzTraP2, band interpolation and Boltzmann transport, 6 runs (24 atoms, 8 bands): from 2 s (36 irreducible k-points) to 47 s (2,615 irreducible k-points) on 4 vCPUs (Intel Xeon), summing to 65 s.", "BoltzTraP2, band interpolation and Boltzmann transport (24 atoms, 8 bands, 7,469 irreducible k-points): 4.3 min on 32 vCPUs (AMD EPYC).", "Together these used 6.5 vCPU-hours."]}}